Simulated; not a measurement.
{"material": "amorphous SiO₂/largely crystalline HfO₂ with an oxide layer of 50% Ca and 50% Po", "family": "dipole layers between amorphous silica and largely crystalline hafnia", "design": {"dopant": "Ca", "codopant": "Po", "share": 50}, "added_cations_1e14_per_cm2": {"Ca": 3.63, "Po": 3.63}, "method": "Learned potentials made this structure. NEP89 quenched the two films, and PET-MAD relaxed them, and then, with every mass set to 25 u, melted the middle of the stack at 5000 K, held it at 3200 K for 4.5 ps, cooled it to 1400 K in 9 ps and then to 100 K, and relaxed it. r²SCAN at 500 eV (PAW, Γ point, dipole correction) then relaxed it for up to 12 steps, towards 0.12 eV/Å. Atoms tagged 0 stayed where the potentials put them, and those tagged 2 moved as one body. The undoped stacks' and crystalline oxides' values were calculated beforehand in the DFT code, with the same PAW files. A threshold shift is the vacuum step of a blank, which is the same stack with a layer of HfO₂, less this stack's.", "check_against_measurements": "This method missed its check: for six elements, differences between mean shifts were 0.32 V off, where 0.25 was allowed and predicting no change gives 0.44. That supports a large change's direction, and not its size. The other quantities are unchecked. No measured shift was compared for Ca. No measured shift was compared for Po.", "limits": "There is no silicon channel, gate metal or fixed charge, and the layer was put at the interface by hand. The potentials have no explicit long-range electrostatics. PET-MAD's energies favour large dipoles more than r²SCAN's do, so it probably exaggerates differences between layers. The slab's free faces can set its gap. The melt's height is fixed by an assumed volume for each oxide, which the added thickness mostly repeats.", "note": "This is one small glass. Its step scatters from glass to glass by 0.6 to 1.2 V, depending on the layer, so only the mean of many is a prediction. A state's shares are as the DFT code divides it among the atoms, and another division would give other shares.", "zero_of_the_shifts": "The blank only adds HfO₂ to HfO₂, which should shift nothing, yet its vacuum step lies 0.26 ± 0.05 V from that of the stack with no layer, for an unknown cause. So the zero of these shifts is unsure by about that much, and those from the blank were mostly more negative than the measured ones.", "threshold_shift_of_all_cells_V": {"mean": -0.968, "standard_error": 0.074, "cells": 127, "mean_from_the_stack_with_no_layer": -0.707}, "r2SCAN": {"vacuum_step_hafnia_less_silica_eV": -1.082, "slab_gap_eV": 2.916, "highest_filled_state_shares": {"O": 0.95, "Si": 0.0, "Hf": 0.05, "Ca": 0.0, "Po": 0.0}, "lowest_empty_state_shares": {"O": 0.49, "Si": 0.04, "Hf": 0.02, "Ca": 0.02, "Po": 0.44}, "threshold_shift_V": -0.841, "largest_force_left_eV_per_angstrom": 0.09, "dopants": {"Ca": {"effective_coordination_number": 5.3, "oxygen_bond_angstrom": 2.371, "share_of_its_oxygens_on_Si": 0.26, "share_of_its_oxygens_on_Hf": 0.74}, "Po": {"effective_coordination_number": 4.08, "oxygen_bond_angstrom": 2.126, "share_of_its_oxygens_on_Si": 0.59, "share_of_its_oxygens_on_Hf": 0.35}}, "Si_O_Si_bridges": 40, "oxygens_on_one_Si": 16, "O_O_bonds": 0}, "structure_from_the_learned_potentials": {"cell_angstrom": [10.5, 10.5, 29.0], "elements": "O O O O O Si O Si O O O O Si O Si O Si O Si O O O O Si O Si Si Si O Si O O O Si O Si Si O Si Si O O Si O O Si O Si O O O O O O O Si Si O O O O Si O O O O O O Si O O Si O O O O Hf O Hf Hf Hf Hf O O O O O O O Hf O O O O O O Hf O Hf Hf O O O O O O Hf O O O O Hf O Hf O O O Hf O Hf O O O O Hf O O O O O Hf Hf Hf O O Hf Hf O O Hf O Hf Hf Hf Ca O O O O O Ca O Po Po O Ca Ca O O Po O Po O O", "tags": "11101000101010011001111111101001000111111101001000110011101000000100001011211122222121222121112122121111212211212121222222112212221211111211211211111111111111111111", "positions_angstrom": [[4.591, 1.462, 10.264], [2.167, 7.836, 9.887], [10.402, 3.107, 18.012], [7.817, 4.798, 7.967], [10.5, 3.909, 12.042], [1.522, 1.25, 6.216], [5.402, 3.393, 7.71], [4.64, 0.647, 6.347], [10.486, 8.34, 17.872], [2.52, 8.545, 5.396], [4.286, 4.435, 9.812], [1.077, 5.396, 6.697], [4.61, 0.149, 9.357], [9.558, 6.74, 7.928], [8.636, 4.002, 6.811], [9.401, 1.206, 9.351], [1.045, 7.115, 10.844], [3.071, 0.876, 6.102], [10.462, 2.067, 8.57], [5.766, 0.278, 12.281], [1.19, 5.562, 10.384], [7.704, 6.964, 9.642], [3.145, 0.902, 12.44], [9.038, 4.564, 11.694], [8.77, 0.985, 11.919], [8.399, 8.048, 10.626], [10.255, 0.933, 14.894], [1.106, 8.886, 6.114], [4.603, 8.481, 12.369], [4.436, 5.568, 5.715], [0.708, 10.421, 5.653], [0.802, 2.962, 9.701], [4.964, 9.688, 5.714], [10.241, 6.297, 6.509], [1.336, 2.779, 5.611], [5.821, 9.191, 11.638], [4.163, 4.192, 11.449], [7.243, 8.379, 11.803], [4.567, 1.357, 11.862], [9.452, 0.266, 10.665], [1.407, 7.451, 12.388], [9.103, 4.844, 10.099], [2.011, 4.146, 6.243], [8.641, 5.595, 15.215], [1.316, 8.785, 7.74], [4.153, 4.334, 8.195], [2.591, 3.785, 11.615], [5.995, 3.208, 6.186], [0.04, 7.7, 5.731], [4.352, 5.691, 7.336], [7.821, 3.588, 12.18], [0.498, 10.306, 11.022], [7.597, 3.036, 6.08], [9.241, 5.176, 5.841], [3.073, 10.159, 9.327], [1.164, 4.011, 10.876], [1.974, 6.735, 18.986], [9.753, 3.099, 7.552], [8.812, 5.905, 12.576], [5.626, 4.54, 5.321], [3.855, 8.33, 7.635], [4.02, 8.399, 6.005], [4.667, 7.1, 5.269], [5.421, 1.825, 5.582], [1.115, 1.322, 7.761], [5.536, 9.502, 10.046], [2.792, 3.655, 7.596], [5.012, 0.698, 7.932], [2.661, 8.774, 8.657], [3.067, 4.83, 5.201], [4.811, 5.398, 12.294], [8.626, 5.834, 8.897], [5.266, 8.514, 18.948], [7.549, 3.232, 14.938], [2.169, 1.955, 23.798], [7.699, 0.093, 18.014], [3.862, 9.856, 19.554], [10.439, 7.762, 15.271], [7.418, 8.353, 23.371], [2.167, 5.766, 22.275], [0.418, 8.354, 23.373], [0.418, 3.102, 23.373], [7.418, 6.88, 21.983], [7.592, 7.92, 17.844], [0.417, 9.604, 21.788], [4.058, 4.752, 17.779], [0.419, 1.631, 21.983], [5.669, 7.208, 23.797], [0.419, 4.354, 21.79], [9.16, 6.866, 18.576], [9.166, 9.647, 23.744], [2.459, 2.674, 16.59], [2.829, 8.531, 14.9], [8.018, 5.249, 17.9], [9.167, 1.955, 23.796], [9.099, 5.521, 20.184], [3.919, 8.353, 23.374], [7.417, 1.63, 21.982], [9.092, 1.558, 18.676], [5.667, 5.766, 22.275], [2.584, 9.865, 17.71], [1.979, 8.156, 19.751], [3.935, 1.193, 18.649], [0.407, 10.254, 15.788], [2.168, 7.206, 23.799], [2.014, 0.265, 20.175], [5.667, 0.517, 22.272], [9.168, 7.206, 23.798], [5.74, 0.165, 20.15], [5.726, 5.497, 20.042], [3.916, 4.352, 21.792], [1.606, 8.688, 16.427], [7.417, 9.604, 21.787], [8.968, 3.876, 16.378], [3.916, 9.603, 21.79], [2.741, 5.292, 14.78], [2.165, 9.648, 23.747], [2.167, 0.518, 22.273], [0.418, 6.881, 21.984], [9.168, 0.518, 22.272], [5.668, 1.957, 23.797], [5.667, 4.398, 23.749], [0.65, 1.019, 13.538], [9.128, 0.239, 20.208], [7.418, 3.102, 23.373], [3.918, 1.63, 21.984], [9.035, 8.252, 19.997], [3.918, 6.879, 21.987], [7.416, 4.353, 21.79], [2.165, 4.397, 23.75], [7.399, 4.204, 19.61], [9.168, 5.767, 22.274], [7.195, 9.29, 19.514], [9.059, 2.974, 20.132], [0.571, 5.875, 18.708], [2.384, 4.64, 16.527], [4.118, 4.109, 19.658], [9.167, 4.396, 23.746], [2.583, 5.668, 20.067], [2.051, 1.524, 18.128], [5.668, 9.648, 23.746], [0.294, 4.087, 19.718], [0.33, 9.492, 19.662], [3.918, 3.102, 23.374], [8.789, 9.174, 16.297], [5.41, 6.674, 15.025], [9.964, 7.555, 10.732], [4.933, 2.891, 12.227], [0.244, 0.513, 18.274], [8.601, 9.54, 10.063], [5.91, 1.563, 17.873], [7.762, 2.807, 17.765], [7.537, 1.827, 13.367], [10.444, 6.007, 14.309], [5.777, 3.002, 19.565], [6.852, 5.311, 13.734], [5.527, 6.728, 17.512], [8.69, 0.41, 14.602], [0.37, 4.931, 16.152], [1.691, 9.977, 12.679], [2.134, 3.141, 19.493], [3.828, 6.928, 13.762], [2.508, 6.898, 17.444], [10.049, 2.359, 15.56]]}, "structure_after_r2SCAN": {"cell_angstrom": [10.5, 10.5, 29.0], "elements": "O O O O O Si O Si O O O O Si O Si O Si O Si O O O O Si O Si Si Si O Si O O O Si O Si Si O Si Si O O Si O O Si O Si O O O O O O O Si Si O O O O Si O O O O O O Si O O Si O O O O Hf O Hf Hf Hf Hf O O O O O O O Hf O O O O O O Hf O Hf Hf O O O O O O Hf O O O O Hf O Hf O O O Hf O Hf O O O O Hf O O O O O Hf Hf Hf O O Hf Hf O O Hf O Hf Hf Hf Ca O O O O O Ca O Po Po O Ca Ca O O Po O Po O O", "tags": "11101000101010011001111111101001000111111101001000110011101000000100001011211122222121222121112122121111212211212121222222112212221211111211211211111111111111111111", "positions_angstrom": [[4.551, 1.46, 10.292], [2.196, 7.821, 9.882], [10.18, 3.178, 17.782], [7.817, 4.798, 7.967], [10.491, 3.978, 12.04], [1.522, 1.25, 6.216], [5.402, 3.393, 7.71], [4.64, 0.647, 6.347], [10.329, 8.402, 17.691], [2.52, 8.545, 5.396], [4.281, 4.446, 9.81], [1.077, 5.396, 6.697], [4.615, 0.163, 9.36], [9.558, 6.74, 7.928], [8.636, 4.002, 6.811], [9.39, 1.173, 9.288], [1.063, 7.084, 10.806], [3.071, 0.876, 6.102], [10.462, 2.067, 8.57], [5.831, 0.31, 12.265], [1.213, 5.537, 10.314], [7.707, 6.95, 9.663], [3.263, 0.907, 12.617], [9.024, 4.601, 11.656], [8.822, 1.067, 11.842], [8.417, 8.04, 10.636], [10.207, 0.963, 14.754], [1.106, 8.886, 6.114], [4.619, 8.524, 12.33], [4.436, 5.568, 5.715], [0.708, 10.421, 5.653], [0.782, 2.934, 9.723], [4.964, 9.688, 5.714], [10.241, 6.297, 6.509], [1.336, 2.779, 5.611], [5.856, 9.218, 11.616], [4.122, 4.189, 11.429], [7.255, 8.376, 11.816], [4.59, 1.383, 11.891], [9.492, 0.257, 10.623], [1.454, 7.346, 12.351], [9.134, 4.834, 10.063], [2.011, 4.146, 6.243], [8.537, 5.647, 15.095], [1.316, 8.785, 7.74], [4.153, 4.334, 8.195], [2.568, 3.744, 11.598], [5.995, 3.208, 6.186], [0.04, 7.7, 5.731], [4.352, 5.691, 7.336], [7.819, 3.627, 12.132], [0.494, 10.273, 10.982], [7.597, 3.036, 6.08], [9.241, 5.176, 5.841], [3.086, 10.145, 9.352], [1.144, 4.008, 10.862], [1.843, 6.754, 18.786], [9.753, 3.099, 7.552], [8.754, 5.959, 12.492], [5.626, 4.54, 5.321], [3.855, 8.33, 7.635], [4.02, 8.399, 6.005], [4.667, 7.1, 5.269], [5.421, 1.825, 5.582], [1.115, 1.322, 7.761], [5.58, 9.541, 10.03], [2.792, 3.655, 7.596], [5.012, 0.698, 7.932], [2.661, 8.774, 8.657], [3.067, 4.83, 5.201], [4.681, 5.446, 12.277], [8.626, 5.834, 8.897], [5.142, 8.516, 18.772], [7.348, 3.258, 14.86], [2.019, 1.955, 23.602], [7.538, 0.143, 17.81], [3.762, 9.861, 19.38], [10.297, 7.863, 15.058], [7.269, 8.352, 23.175], [2.018, 5.766, 22.08], [0.269, 8.354, 23.178], [0.269, 3.102, 23.178], [7.269, 6.879, 21.787], [7.474, 7.981, 17.681], [0.268, 9.604, 21.593], [3.932, 4.755, 17.58], [0.27, 1.631, 21.788], [5.52, 7.207, 23.602], [0.269, 4.354, 21.595], [9.021, 6.899, 18.417], [9.017, 9.646, 23.549], [2.309, 2.68, 16.371], [2.512, 8.804, 14.569], [7.809, 5.314, 17.727], [9.018, 1.955, 23.601], [8.95, 5.508, 19.98], [3.77, 8.352, 23.179], [7.268, 1.63, 21.787], [8.922, 1.576, 18.513], [5.518, 5.766, 22.08], [2.446, 9.873, 17.528], [1.832, 8.168, 19.553], [3.829, 1.192, 18.415], [0.248, 10.387, 15.824], [2.018, 7.206, 23.604], [1.912, 0.264, 19.984], [5.518, 0.517, 22.077], [9.019, 7.205, 23.603], [5.605, 0.179, 19.96], [5.578, 5.499, 19.83], [3.767, 4.352, 21.596], [1.435, 8.752, 16.263], [7.268, 9.603, 21.592], [8.825, 3.913, 16.221], [3.767, 9.602, 21.594], [2.649, 5.343, 14.61], [2.016, 9.647, 23.552], [2.018, 0.517, 22.078], [0.269, 6.88, 21.788], [9.019, 0.518, 22.076], [5.518, 1.956, 23.602], [5.518, 4.398, 23.554], [0.72, 0.828, 13.498], [8.919, 0.216, 20.004], [7.268, 3.102, 23.178], [3.769, 1.63, 21.789], [8.906, 8.242, 19.844], [3.768, 6.879, 21.791], [7.266, 4.353, 21.594], [2.016, 4.397, 23.555], [7.244, 4.209, 19.428], [9.019, 5.766, 22.079], [7.078, 9.335, 19.342], [8.924, 2.967, 19.967], [0.428, 5.914, 18.556], [2.276, 4.639, 16.348], [3.971, 4.109, 19.469], [9.018, 4.396, 23.551], [2.484, 5.689, 19.843], [1.957, 1.51, 17.92], [5.519, 9.648, 23.551], [0.13, 4.094, 19.521], [0.204, 9.519, 19.495], [3.769, 3.102, 23.179], [8.637, 9.228, 16.134], [5.308, 6.681, 14.927], [9.986, 7.539, 10.714], [4.962, 2.941, 12.202], [0.128, 0.616, 18.216], [8.581, 9.533, 10.079], [5.767, 1.622, 17.611], [7.611, 2.858, 17.6], [7.561, 1.854, 13.269], [10.348, 6.065, 14.211], [5.625, 3.004, 19.367], [6.776, 5.311, 13.676], [5.522, 6.672, 17.436], [8.645, 0.414, 14.468], [0.274, 5.006, 16.014], [1.829, 9.906, 12.603], [1.98, 3.162, 19.245], [3.76, 6.937, 13.651], [2.328, 6.931, 17.221], [9.923, 2.482, 15.167]]}, "run_times": ["melt and quench of 2 cells with the learned potential PET-MAD, 64 runs (164 atoms): 1,978 to 8,835 s each on 4 vCPUs (AMD EPYC, Intel Xeon).", "r²SCAN relaxation, 127 runs (164 atoms): 495 to 2,556 s each on 16 vCPUs (AMD EPYC, Intel Xeon).", "HSE06 single point, 4 runs (164 atoms): 1,406 to 2,789 s each on 16 vCPUs (Intel Xeon)."]}